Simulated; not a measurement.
{"material": "K₀.₅Na₀.₅TaO₃/LaAl₀.₅In₀.₅O₃ on SrTiO₃(001)", "family": "junctions of perovskite oxides", "design": {"substrate": "SrTiO3", "face": "001", "first": "K0.5Na0.5TaO3", "second": "LaAl0.5In0.5O3"}, "junction": "K₀.₅Na₀.₅TaO₃/LaAl₀.₅In₀.₅O₃ on SrTiO₃(001)", "structure": "perovskite", "substrate": "SrTiO₃", "face": "(001)", "method": {"program": "dft", "version": "0.2.0 for most permittivities and relaxations of superlattices", "settings": "PAW at 520 eV. Each layer is relaxed in r²SCAN as a strained bulk crystal. Its band edges are those of a dielectric-dependent hybrid, which is PBE0 with its share of exact exchange set once to the inverse of the layer's electronic permittivity in r²SCAN. r²SCAN adds the shifts from a finer k-mesh and from spin–orbit coupling. The potentials at the atoms of an r²SCAN superlattice line up the two layers, whose middles are held while the interfaces relax, and the barriers are the mean of its two interfaces'."}, "check_against_measurements": {"summary": "The barrier for holes was compared with five measured junctions (Schafranek et al., 2011; Treske et al., 2015; Baniecki et al., 2017; Kim et al., 2019; Hoffmann et al., 2026), which are too few for a verdict. Two of the five are photoemission values that their authors think 0.3 and 0.4 eV too small, and two more junctions were left out since laboratories disagree. Its mean error was 0.58 eV in a value, more than the measured values' mean size of 0.34 eV, and 0.43 eV in a change between two junctions, which beats predicting no change (0.73 eV) only through one of the five. Two barriers calculated as 1.1 eV were measured as 0.16 and 0.30 eV, and one calculated as −0.54 eV as 0.15 eV. HSE06, which hadn't been chosen beforehand, did better on the same five, with 0.37 eV in a value and 0.16 eV in a change. The barrier for electrons did worse than predicting no change, with a mean error of 1.2 eV on six junctions, whose values were derived from valence offsets and gaps, or from tunnelling fits that their authors call underestimates (Kim et al., 2017 and 2019; Cho et al., 2021). Alloys and the gaps are unchecked.", "properties": {"barrier for holes": {"bar": "missed, with too few cases, an error in a change of 0.43 eV, against a bar of 0.35 and 0.73 for predicting no change, and an error in a value of 0.58 eV, against a bar of 0.17", "least_change_taken_as_resolved": "0.75 eV"}}, "failed": {"barrier for electrons": "an error in a change of 0.83 eV, against a bar of 0.13 and 0.27 for predicting no change"}}, "warnings": "An alloy is one small ordered cell, the interfaces are undoped, and the atoms don't vibrate. Whether a layer could be grown, or would relax its strain, separate or take another structure, is untested. Each bulk layer keeps a centre of inversion, so a ferroelectric is calculated unpolarised. The superlattice's free planes can polarise. In five junctions with a titanate, barring their moves in the plane changed the r²SCAN line-up by up to 0.05 eV. Relaxed in the DFT code's r²SCAN, eleven alloys' lattice constants lay from 0.1% below to 0.8% above the interpolated ones, so an alloy's strains can be out by that much. Two B cations in equal amounts are in rock-salt order, whose gap may be far from a random alloy's. The layers share an AO plane at one interface and a BO₂ plane at the other, and the barriers are the mean of the two. Those planes leave no charge even where the cations' valences differ, so any electron gas is left out.", "definitions": "The barrier for electrons is the second layer's conduction edge less the first's, and that for holes is the first's valence edge less the second's. Of the four methods, the last is the result, and the only one that the check against measurements speaks of. The substrate only sets the lattice in the plane. Strain is positive under tension, against a lattice that in an alloy is interpolated linearly between calculated ones.", "barriers_from_the_first_layer_into_the_second_eV": {"r²SCAN": {"electrons": 2.301, "holes": -0.18}, "HSE06": {"electrons": 2.261, "holes": -0.117}, "dielectric-dependent hybrid": {"electrons": 2.292, "holes": -0.01}, "that hybrid with spin–orbit coupling": {"electrons": 2.443, "holes": -0.021}}, "calculated_alignment": "between straddling and staggered, as one barrier is under 0.1 eV", "layers": [{"material": "K₀.₅Na₀.₅TaO₃", "is_an_ordered_model_of_an_alloy": true, "strains_along_the_cell_vectors_in_the_plane_percent": [-0.77, -0.77], "principal_strains_in_the_plane_percent": [-0.77, -0.77], "strain_along_the_growth_percent": 1.34, "mean_bonds_A": {"Ta–O": 1.974}, "mean_B_O_B_angles_degrees": {"in the plane": 168.3, "across the plane": 180.0}, "electronic_permittivity_r2scan": 4.78, "share_of_exact_exchange": 0.209, "orbitals_of_the_edges_r2scan": {"valence": {"O 2p": 0.999}, "conduction": {"O 2p": 0.012, "Ta 5d": 0.988}}, "gap_eV": {"r²SCAN": 2.805, "HSE06": 3.76, "dielectric-dependent hybrid": 4.149, "that hybrid with spin–orbit coupling": 4.009}, "structure_before_relaxing_A": {"symbols": ["O", "O", "O", "O", "O", "O", "O", "O", "O", "O", "O", "O", "Ta", "Ta", "Ta", "Ta", "K", "Na", "K", "Na"], "cell": [[5.524, 0.0, 0.0], [0.0, 5.524, 0.0], [0.0, 0.0, 7.909714]], "positions": [[1.2429, 1.5191, -0.197741], [4.0049, 1.2429, 0.197741], [1.5191, 4.2811, -0.197741], [4.2811, 4.0049, 0.197741], [0.276203, 0.0, 1.977429], [2.485797, 2.762, 1.977429], [1.5191, 1.2429, 4.152598], [4.2811, 1.5191, 3.757116], [1.2429, 4.0049, 4.152598], [4.0049, 4.2811, 3.757116], [-0.276203, 0.0, 5.932286], [3.038203, 2.762, 5.932286], [0.0, 0.0, 0.0], [2.762, 2.762, 0.0], [0.0, 0.0, 3.954857], [2.762, 2.762, 3.954857], [2.762, 0.0, 1.977429], [0.0, 2.762, 1.977429], [2.762, 0.0, 5.932286], [0.0, 2.762, 5.932286]]}, "structure_after_relaxing_A": {"symbols": ["O", "O", "O", "O", "O", "O", "O", "O", "O", "O", "O", "O", "Ta", "Ta", "Ta", "Ta", "K", "Na", "K", "Na"], "cell": [[5.524, 0.0, 0.0], [0.0, 5.524, 0.0], [0.0, -4e-05, 7.978553]], "positions": [[1.226007, 1.535953, 7.9787], [4.015701, 1.253702, -0.0001], [1.508299, 4.270257, 7.978653], [4.297993, 3.988006, -0.000147], [-0.000165, -1e-05, 1.994638], [2.762197, 2.76199, 1.994638], [1.508299, 1.253682, 3.989176], [4.297993, 1.535973, 3.989424], [1.226007, 3.987986, 3.989129], [4.015701, 4.270278, 3.989376], [5.524165, -3e-05, 5.983914], [2.761803, 2.76197, 5.983914], [0.0, 0.0, -0.0], [2.762, 2.762, -0.0], [0.0, -2e-05, 3.989276], [2.762, 2.76198, 3.989276], [2.761964, -1e-05, 1.994638], [-5e-05, 2.76199, 1.994638], [2.762036, -3e-05, 5.983914], [5e-05, 2.76197, 5.983914]]}}, {"material": "LaAl₀.₅In₀.₅O₃", "is_an_ordered_model_of_an_alloy": true, "strains_along_the_cell_vectors_in_the_plane_percent": [-1.37, -1.37], "principal_strains_in_the_plane_percent": [-1.37, -1.37], "strain_along_the_growth_percent": 1.73, "mean_bonds_A": {"In–O": 2.138, "Al–O": 1.914}, "mean_B_O_B_angles_degrees": {"in the plane": 153.4, "across the plane": 154.6}, "electronic_permittivity_r2scan": 4.38, "share_of_exact_exchange": 0.228, "orbitals_of_the_edges_r2scan": {"valence": {"O 2p": 0.943, "In 4d": 0.014, "La 5p": 0.026, "La 5d": 0.009}, "conduction": {"O 2s": 0.235, "O 2p": 0.133, "In 5s": 0.235, "Al 3s": 0.06, "La 5s": 0.022, "La 6s": 0.174, "La 5d": 0.028, "La 4f": 0.111}}, "gap_eV": {"r²SCAN": 4.926, "HSE06": 5.904, "dielectric-dependent hybrid": 6.431, "that hybrid with spin–orbit coupling": 6.431}, "structure_before_relaxing_A": {"symbols": ["O", "O", "O", "O", "O", "O", "O", "O", "O", "O", "O", "O", "In", "Al", "Al", "In", "La", "La", "La", "La"], "cell": [[5.524, 0.0, 0.0], [0.0, 5.524, 0.0], [0.0, 0.0, 7.987064]], "positions": [[1.2429, 1.5191, -0.199677], [4.0049, 1.2429, 0.199677], [1.5191, 4.2811, -0.199677], [4.2811, 4.0049, 0.199677], [0.2762, 0.0, 1.996766], [2.4858, 2.762, 1.996766], [1.2429, 1.5191, 4.193209], [4.0049, 1.2429, 3.793855], [1.5191, 4.2811, 4.193209], [4.2811, 4.0049, 3.793855], [-0.2762, 0.0, 5.990298], [3.0382, 2.762, 5.990298], [0.0, 0.0, 0.0], [2.762, 2.762, 0.0], [0.0, 0.0, 3.993532], [2.762, 2.762, 3.993532], [2.762, 0.0, 1.996766], [0.0, 2.762, 1.996766], [2.762, 0.0, 5.990298], [0.0, 2.762, 5.990298]]}, "structure_after_relaxing_A": {"symbols": ["O", "O", "O", "O", "O", "O", "O", "O", "O", "O", "O", "O", "In", "Al", "Al", "In", "La", "La", "La", "La"], "cell": [[5.524, 0.0, 0.0], [0.0, 5.524, 0.0], [-0.094648, 0.0, 8.05768]], "positions": [[1.175088, 1.659391, 7.706714], [3.844735, 1.246842, 0.360052], [1.584616, 4.277158, 7.697628], [4.254263, 3.864609, 0.350965], [0.417791, 0.090531, 2.131065], [2.296885, 2.852531, 1.897775], [1.035411, 1.515158, 4.388892], [3.984413, 1.102609, 3.677874], [1.444939, 4.421391, 4.379805], [4.393941, 4.008842, 3.668788], [5.011561, -0.090531, 5.926615], [3.132467, 2.671469, 6.159905], [0.0, 0.0, 0.0], [2.762, 2.762, -0.0], [-0.047324, 0.0, 4.02884], [2.714676, 2.762, 4.02884], [2.788838, -0.168551, 2.00456], [-0.074162, 2.593449, 2.02428], [2.640513, 0.168551, 6.05312], [-0.020486, 2.930551, 6.0334]]}}], "superlattice": {"thicknesses_A": {"K₀.₅Na₀.₅TaO₃": 21.9, "LaAl₀.₅In₀.₅O₃": 26.2}, "atoms_held": [1, 3, 6, 8, 11, 14, 17, 20, 23, 26, 29, 31, 34, 36, 39, 42, 45, 48, 51, 53, 56, 59, 63, 66, 70, 73, 76, 79, 82, 85, 89, 92, 95, 98, 102, 105, 108, 111, 115, 118], "structure_before_relaxing_A": {"symbols": ["O", "O", "O", "O", "O", "O", "O", "O", "O", "O", "O", "O", "O", "O", "O", "O", "O", "O", "O", "O", "O", "O", "O", "O", "O", "O", "O", "O", "O", "O", "O", "O", "O", "Ta", "Ta", "Ta", "Ta", "Ta", "Ta", "Ta", "Ta", "Ta", "Ta", "Ta", "K", "K", "K", "Na", "Na", "Na", "K", "K", "Na", "Na", "Na", "O", "O", "O", "O", "O", "O", "O", "O", "O", "O", "O", "O", "O", "O", "O", "O", "O", "O", "O", "O", "O", "O", "O", "O", "O", "O", "O", "O", "O", "O", "O", "O", "O", "O", "O", "O", "O", "O", "O", "In", "In", "In", "Al", "Al", "Al", "Al", "Al", "Al", "Al", "In", "In", "In", "La", "La", "La", "La", "La", "La", "La", "La", "La", "La", "La", "La", "La"], "cell": [[5.524, 0.0, 0.0], [0.0, 5.524, 0.0], [-0.307606, -0.00011, 48.128481]], "positions": [[1.226007, 1.535993, 0.000147], [1.226007, 1.535953, 7.9787], [1.226007, 1.535913, 15.957253], [4.015701, 1.253662, 7.978453], [4.015701, 1.253622, 15.957006], [1.508299, 4.270297, 0.0001], [1.508299, 4.270257, 7.978653], [1.508299, 4.270217, 15.957206], [4.297993, 3.987966, 7.978406], [4.297993, 3.987926, 15.956959], [-0.000165, 5.52399, 1.994638], [-0.000165, 5.52395, 9.973191], [-0.000165, 5.52391, 17.951744], [2.762197, 2.76199, 1.994638], [2.762197, 2.76195, 9.973191], [2.762197, 2.76191, 17.951744], [1.508299, 1.253682, 3.989176], [1.508299, 1.253642, 11.967729], [1.508299, 1.253602, 19.946282], [4.297993, 1.535973, 3.989424], [4.297993, 1.535933, 11.967977], [4.297993, 1.535893, 19.94653], [1.226007, 3.987986, 3.989129], [1.226007, 3.987946, 11.967682], [1.226007, 3.987906, 19.946235], [4.015701, 4.270278, 3.989376], [4.015701, 4.270238, 11.967929], [4.015701, 4.270198, 19.946482], [0.000165, 5.52397, 5.983914], [0.000165, 5.52393, 13.962467], [2.761803, 2.76197, 5.983914], [2.761803, 2.76193, 13.962467], [2.761803, 2.76189, 21.94102], [0.0, 0.0, 0.0], [0.0, 5.52396, 7.978553], [0.0, 5.52392, 15.957106], [2.762, 2.76196, 7.978553], [2.762, 2.76192, 15.957106], [0.0, 5.52398, 3.989276], [0.0, 5.52394, 11.967829], [0.0, 5.5239, 19.946382], [2.762, 2.76198, 3.989276], [2.762, 2.76194, 11.967829], [2.762, 2.7619, 19.946382], [2.761964, 5.52399, 1.994638], [2.761964, 5.52395, 9.973191], [2.761964, 5.52391, 17.951744], [-5e-05, 2.76199, 1.994638], [-5e-05, 2.76195, 9.973191], [-5e-05, 2.76191, 17.951744], [2.762036, 5.52397, 5.983914], [2.762036, 5.52393, 13.962467], [5e-05, 2.76197, 5.983914], [5e-05, 2.76193, 13.962467], [5e-05, 2.76189, 21.94102], [1.246074, 1.659281, 23.604475], [1.151426, 1.659281, 31.662155], [1.056778, 1.659281, 39.719835], [3.821073, 1.246732, 24.315493], [3.726425, 1.246732, 32.373173], [3.631777, 1.246732, 40.430853], [3.844735, 1.246842, 0.360052], [1.655602, 4.277048, 23.595389], [1.560954, 4.277048, 31.653069], [1.466306, 4.277048, 39.710749], [4.230601, 3.864499, 24.306406], [4.135953, 3.864499, 32.364086], [4.041305, 3.864499, 40.421766], [4.254263, 3.864609, 0.350965], [0.394129, 0.090421, 26.086506], [0.299481, 0.090421, 34.144186], [0.204833, 0.090421, 42.201866], [2.273223, 2.852421, 25.853216], [2.178575, 2.852421, 33.910896], [2.083927, 2.852421, 41.968576], [1.011749, 1.515048, 28.344333], [0.917101, 1.515048, 36.402013], [0.822453, 1.515048, 44.459693], [3.960751, 1.102499, 27.633315], [3.866103, 1.102499, 35.690995], [3.771455, 1.102499, 43.748675], [1.421277, 4.421281, 28.335246], [1.326629, 4.421281, 36.392926], [1.231981, 4.421281, 44.450606], [4.370279, 4.008732, 27.624229], [4.275631, 4.008732, 35.681909], [4.180983, 4.008732, 43.739589], [5.082547, 5.433359, 21.824376], [4.987899, 5.433359, 29.882056], [4.893251, 5.433359, 37.939736], [4.798603, 5.433359, 45.997416], [3.108805, 2.671359, 30.115346], [3.014157, 2.671359, 38.173026], [2.919509, 2.671359, 46.230706], [-0.023662, 5.52389, 23.955441], [-0.11831, 5.52389, 32.013121], [-0.212958, 5.52389, 40.070801], [2.738338, 2.76189, 23.955441], [2.64369, 2.76189, 32.013121], [2.549042, 2.76189, 40.070801], [2.762, 2.762, 0.0], [-0.070986, 5.52389, 27.984281], [-0.165634, 5.52389, 36.041961], [-0.260282, 5.52389, 44.099641], [2.691014, 2.76189, 27.984281], [2.596366, 2.76189, 36.041961], [2.501718, 2.76189, 44.099641], [2.765176, 5.355339, 25.960001], [2.670528, 5.355339, 34.017681], [2.57588, 5.355339, 42.075361], [-0.097824, 2.593339, 25.979721], [-0.192472, 2.593339, 34.037401], [5.23688, 2.593339, 42.095081], [2.711499, 0.168441, 21.950881], [2.616851, 0.168441, 30.008561], [2.522203, 0.168441, 38.066241], [2.427555, 0.168441, 46.123921], [-0.044148, 2.930441, 29.988841], [-0.138796, 2.930441, 38.046521], [-0.233444, 2.930441, 46.104201]]}, "structure_after_relaxing_A": {"symbols": ["O", "O", "O", "O", "O", "O", "O", "O", "O", "O", "O", "O", "O", "O", "O", "O", "O", "O", "O", "O", "O", "O", "O", "O", "O", "O", "O", "O", "O", "O", "O", "O", "O", "Ta", "Ta", "Ta", "Ta", "Ta", "Ta", "Ta", "Ta", "Ta", "Ta", "Ta", "K", "K", "K", "Na", "Na", "Na", "K", "K", "Na", "Na", "Na", "O", "O", "O", "O", "O", "O", "O", "O", "O", "O", "O", "O", "O", "O", "O", "O", "O", "O", "O", "O", "O", "O", "O", "O", "O", "O", "O", "O", "O", "O", "O", "O", "O", "O", "O", "O", "O", "O", "O", "In", "In", "In", "Al", "Al", "Al", "Al", "Al", "Al", "Al", "In", "In", "In", "La", "La", "La", "La", "La", "La", "La", "La", "La", "La", "La", "La", "La"], "cell": [[5.524, 0.0, 0.0], [0.0, 5.524, 0.0], [-0.307606, -0.00011, 48.128481]], "positions": [[1.453987, 1.388527, -0.252872], [1.226007, 1.535953, 7.9787], [1.230478, 1.525712, 15.939415], [4.015701, 1.253662, 7.978453], [4.039526, 1.289206, 16.002952], [1.420534, 4.13891, -0.278578], [1.508299, 4.270257, 7.978653], [1.491639, 4.268883, 15.902026], [4.297993, 3.987966, 7.978406], [4.270191, 4.015451, 15.98794], [0.12535, 5.482282, 1.979669], [-0.000165, 5.52395, 9.973191], [0.089041, 5.447494, 17.948613], [2.641616, 2.790511, 1.94714], [2.762197, 2.76195, 9.973191], [2.608609, 2.801438, 17.957546], [1.501998, 1.250175, 3.994346], [1.508299, 1.253642, 11.967729], [1.622361, 1.196789, 20.124063], [4.291471, 1.522354, 3.890452], [4.297993, 1.535933, 11.967977], [4.401063, 1.655209, 19.705654], [1.216338, 3.990318, 4.039836], [1.226007, 3.987946, 11.967682], [1.237269, 4.019067, 20.161699], [4.025281, 4.270687, 3.923704], [4.015701, 4.270238, 11.967929], [3.916671, 4.418524, 19.897343], [-0.026925, 5.547543, 5.979595], [0.000165, 5.52393, 13.962467], [2.79777, 2.757486, 5.976051], [2.761803, 2.76193, 13.962467], [3.08608, 2.708505, 21.904018], [-0.006751, 0.027122, 0.082431], [-0.0, 5.52396, 7.978553], [0.000553, 5.527137, 15.937882], [2.762, 2.76196, 7.978553], [2.746377, 2.773301, 15.97323], [0.007018, 5.527679, 4.030504], [0.0, 5.52394, 11.967829], [-0.000701, 5.56704, 19.922191], [2.749709, 2.769366, 3.883009], [2.762, 2.76194, 11.967829], [2.821218, 2.805647, 19.993072], [2.784755, 5.551663, 1.939892], [2.761964, 5.52395, 9.973191], [2.759323, 5.563295, 17.91659], [-0.013574, 2.803194, 2.032952], [-5e-05, 2.76195, 9.973191], [0.043148, 2.816657, 17.863591], [2.762888, 5.519136, 5.969666], [2.762036, 5.52393, 13.962467], [-0.016706, 2.756244, 5.981759], [5e-05, 2.76193, 13.962467], [0.016146, 2.804406, 22.138615], [1.325241, 1.582463, 23.648101], [1.151426, 1.659281, 31.662155], [1.047664, 1.664379, 39.74156], [3.843187, 1.238266, 24.240848], [3.726425, 1.246732, 32.373173], [3.620097, 1.240075, 40.460275], [4.225513, 1.470526, 0.070029], [1.684423, 4.265551, 23.684735], [1.560954, 4.277048, 31.653069], [1.470772, 4.282741, 39.729879], [4.190452, 3.886827, 24.276021], [4.135953, 3.864499, 32.364086], [4.041237, 3.856585, 40.452721], [4.138872, 4.172063, 0.015225], [0.386505, 0.084546, 26.093233], [0.299481, 0.090421, 34.144186], [0.168074, 0.073195, 42.229646], [2.298262, 2.820243, 25.871392], [2.178575, 2.852421, 33.910896], [2.089191, 2.852507, 42.002235], [1.020848, 1.512697, 28.344865], [0.917101, 1.515048, 36.402013], [0.75964, 1.555874, 44.439759], [3.968656, 1.094378, 27.634544], [3.866103, 1.102499, 35.690995], [3.721814, 1.034456, 43.858407], [1.441028, 4.426167, 28.329372], [1.326629, 4.421281, 36.392926], [1.283813, 4.470917, 44.45402], [4.392951, 3.992046, 27.6139], [4.275631, 4.008732, 35.681909], [4.223611, 3.959753, 43.883447], [5.206301, 5.607771, 21.836259], [4.993416, 5.42531, 29.880048], [4.893251, 5.433359, 37.939736], [4.948297, 5.504781, 46.113039], [3.114316, 2.670022, 30.118704], [3.014157, 2.671359, 38.173026], [2.79101, 2.707393, 46.245217], [0.007899, 5.492716, 23.964939], [-0.11831, 5.52389, 32.013121], [-0.220904, 5.521756, 40.083541], [2.713744, 2.741889, 23.980992], [2.64369, 2.76189, 32.013121], [2.548148, 2.760249, 40.085483], [2.811708, 2.790257, 0.048278], [-0.06343, 5.520841, 27.979253], [-0.165634, 5.52389, 36.041961], [-0.239669, 5.51278, 44.145259], [2.705498, 2.75822, 27.987851], [2.596366, 2.76189, 36.041961], [2.478184, 2.74142, 44.13587], [2.767827, 5.35852, 25.965384], [2.670528, 5.355339, 34.017681], [2.562042, 5.345512, 42.112965], [-0.085593, 2.59159, 25.930401], [-0.192472, 2.593339, 34.037401], [5.229342, 2.585601, 42.144705], [2.745566, 0.097979, 22.14917], [2.620471, 0.168431, 30.006479], [2.522203, 0.168441, 38.066241], [2.477598, 0.069553, 46.181142], [-0.036658, 2.929427, 29.974907], [-0.138796, 2.930441, 38.046521], [-0.283798, 2.832794, 46.192615]]}}, "run_times": ["r²SCAN relaxation of a strained layer in the DFT code, 4 runs (20 atoms): 28 to 56 s each on 16 vCPUs (AMD EPYC, Intel Xeon).", "r²SCAN bands and permittivity of a strained layer in the DFT code, 2 runs (20 atoms): 56 to 89 s each on 16 vCPUs (AMD EPYC).", "r²SCAN, HSE06, dielectric-dependent hybrid and spin–orbit levels of a strained layer in the DFT code, 2 runs (20 atoms): 103 to 134 s each on 16 vCPUs (AMD EPYC, Intel Xeon).", "r²SCAN relaxation of the superlattice (120 atoms): 214 s on 16 vCPUs (Intel Xeon)."]}